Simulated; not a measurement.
{"material": "amorphous SiO₂/largely crystalline HfO₂ with an oxide layer of 50% Ag and 50% Lu, at 10.9×10¹⁴ cations/cm²", "family": "thinner and thicker dipole layers between amorphous silica and largely crystalline hafnia", "design": {"dopant": "Lu", "codopant": "Ag", "share": 50, "cations": 12}, "added_cations_1e14_per_cm2": {"Ag": 5.44, "Lu": 5.44}, "method": "Learned potentials made this structure. NEP89 quenched the two films, and PET-MAD relaxed them, and then, with every mass set to 25 u, melted the middle of the stack at 5000 K, held it at 3200 K for 4.5 ps, cooled it to 1400 K in 9 ps and then to 100 K, and relaxed it. r²SCAN at 500 eV (PAW, Γ point, dipole correction) then relaxed it for up to 12 steps, towards 0.12 eV/Å. Atoms tagged 0 stayed where the potentials put them, and those tagged 2 moved as one body. The undoped stacks' and crystalline oxides' values were calculated beforehand in the DFT code, with the same PAW files. A threshold shift is the vacuum step of a blank, which is the same stack with a layer of HfO₂, less this stack's. The blank's layer has as many cations as this one. What HSE06 adds to the blank is taken from a blank with eight. No cell was tested for whether bonds still join the silica to the hafnia.", "check_against_measurements": "At this dose the method failed its check. With La, Al and Y, mean shifts from the blank were 0.37 V off, where predicting no shift gives 0.29, though the three came out in the measured order. From the stack with no layer, which wasn't the check's zero, they were 0.20 V off. The measured values were interpolated or scaled from other doses, and the other elements and quantities are unchecked at this one. No measured shift was compared for Ag. No measured shift was compared for Lu.", "limits": "There is no silicon channel, gate metal or fixed charge, and the layer was put at the interface by hand. The potentials have no explicit long-range electrostatics. PET-MAD's energies favour large dipoles more than r²SCAN's do, so it probably exaggerates differences between layers. The slab's free faces can set its gap. The melt's height is fixed by an assumed volume for each oxide, which the added thickness mostly repeats.", "note": "This is one small glass. Its step scatters from glass to glass by 0.6 to 1.2 V, depending on the layer, so only the mean of many is a prediction. A state's shares are as the DFT code divides it among the atoms, and another division would give other shares.", "zero_of_the_shifts": "The blank only adds HfO₂ to HfO₂, which should shift nothing, yet its vacuum step lies 0.41 ± 0.05 V from that of the stack with no layer, for an unknown cause. So the zero of these shifts is unsure by about that much, and those from the blank were mostly more negative than the measured ones.", "threshold_shift_of_all_cells_V": {"mean": -1.001, "standard_error": 0.092, "cells": 122, "mean_from_the_stack_with_no_layer": -0.573}, "r2SCAN": {"vacuum_step_hafnia_less_silica_eV": 0.785, "slab_gap_eV": 0.696, "highest_filled_state_shares": {"O": 0.96, "Si": 0.0, "Hf": 0.04, "Lu": 0.0, "Ag": 0.0}, "lowest_empty_state_shares": {"O": 0.32, "Si": 0.02, "Hf": 0.02, "Lu": 0.0, "Ag": 0.64}, "threshold_shift_V": -2.64, "largest_force_left_eV_per_angstrom": 0.894, "dopants": {"Ag": {"effective_coordination_number": 2.14, "oxygen_bond_angstrom": 2.228, "share_of_its_oxygens_on_Si": 0.6, "share_of_its_oxygens_on_Hf": 0.5}, "Lu": {"effective_coordination_number": 5.19, "oxygen_bond_angstrom": 2.163, "share_of_its_oxygens_on_Si": 0.34, "share_of_its_oxygens_on_Hf": 0.76}}, "Si_O_Si_bridges": 39, "oxygens_on_one_Si": 17, "O_O_bonds": 0}, "structure_from_the_learned_potentials": {"cell_angstrom": [10.5, 10.5, 30.0], "elements": "O O Si O O Si O Si Si O O O Si O O O O O O O O O O Si O O O O O Si Si O Si Si O O O O Si O O O O Si Si O Si Si Si O O Si Si O Si O O O Si O O O Si O Si O O Si O O O Si O O Hf O O O Hf O Hf O O O O O O Hf O O Hf O O O O O Hf O Hf O Hf O Hf O Hf Hf O Hf Hf Hf O Hf O O Hf O O Hf O Hf O Hf O O O O O O O O Hf Hf O Hf O O O O Hf O Hf O O O O O O Lu Ag Lu Ag O O O Lu O O O O Ag Ag Ag Lu Lu Ag O Lu O", "tags": "101110010000011110111100011001100101111000100010100000101101001000011010121221211211122112111121122211222212222121212122112212211112111222211212111111111111111111111111", "positions_angstrom": [[6.844, 7.122, 11.228], [4.267, 9.809, 8.769], [9.012, 1.915, 14.205], [7.833, 2.61, 15.031], [1.79, 1.579, 16.963], [1.011, 0.326, 6.722], [6.202, 9.382, 6.848], [7.515, 0.28, 12.068], [4.406, 6.244, 7.19], [1.91, 1.123, 5.62], [3.037, 5.492, 7.581], [6.726, 3.792, 5.161], [10.164, 8.204, 6.609], [1.277, 6.483, 10.005], [9.776, 2.887, 13.112], [10.344, 1.428, 15.03], [8.681, 3.985, 11.032], [7.624, 4.59, 7.579], [1.952, 9.105, 10.168], [6.031, 10.494, 12.672], [9.743, 0.876, 17.513], [2.81, 1.078, 10.205], [8.337, 10.475, 7.839], [10.288, 6.881, 9.15], [7.386, 8.302, 8.887], [1.697, 3.99, 9.269], [8.041, 9.545, 11.156], [5.408, 3.419, 7.442], [9.9, 5.67, 8.144], [2.31, 7.727, 10.904], [0.364, 0.835, 16.432], [10.489, 1.35, 7.427], [3.357, 1.663, 6.147], [1.746, 4.877, 10.617], [8.288, 2.269, 6.507], [0.601, 4.51, 11.679], [3.188, 4.762, 11.285], [4.588, 6.189, 16.61], [7.843, 8.066, 10.448], [9.252, 4.658, 5.657], [2.946, 2.609, 7.428], [0.332, 9.541, 5.996], [1.082, 9.883, 16.142], [2.288, 4.052, 7.756], [7.985, 3.82, 6.188], [8.599, 2.178, 9.143], [7.794, 2.87, 10.348], [4.647, 9.438, 7.228], [2.757, 10.239, 9.317], [0.233, 6.815, 5.974], [1.908, 10.267, 7.946], [6.268, 4.406, 8.432], [8.918, 1.454, 7.745], [4.84, 5.424, 5.824], [2.076, 2.863, 18.005], [10.433, 8.205, 8.223], [1.768, 7.576, 12.379], [6.448, 3.803, 9.906], [7.622, 9.087, 7.502], [9.28, 7.246, 10.332], [4.16, 0.255, 6.374], [5.475, 5.844, 8.399], [9.597, 4.32, 12.345], [4.175, 7.852, 6.98], [10.364, 5.351, 6.612], [8.543, 8.26, 6.449], [1.026, 4.237, 6.755], [6.028, 5.602, 17.11], [5.856, 3.968, 17.248], [4.233, 2.712, 5.23], [7.25, 1.666, 11.239], [5.255, 3.833, 5.846], [7.985, 7.629, 20.936], [6.677, 0.71, 24.779], [7.15, 2.368, 20.832], [6.68, 4.21, 24.789], [1.426, 0.708, 24.78], [8.172, 9.443, 19.147], [2.722, 9.451, 24.411], [0.296, 7.743, 21.096], [4.355, 7.649, 19.445], [9.448, 2.458, 23.02], [2.916, 7.942, 20.741], [2.805, 10.366, 19.348], [5.966, 6.091, 18.771], [9.119, 7.71, 24.832], [6.726, 5.957, 22.827], [5.871, 9.746, 14.552], [8.123, 4.139, 21.134], [6.722, 9.46, 22.822], [7.061, 5.845, 20.717], [8.022, 0.557, 21.034], [3.377, 5.76, 19.321], [5.537, 7.562, 21.123], [6.726, 2.467, 22.825], [3.934, 9.692, 15.118], [9.66, 4.079, 19.644], [1.474, 5.954, 22.827], [2.724, 2.454, 24.413], [6.678, 7.711, 24.781], [6.881, 9.351, 20.715], [5.476, 0.682, 21.205], [7.974, 9.457, 24.406], [4.194, 9.453, 23.02], [0.06, 0.708, 23.306], [7.975, 2.456, 24.41], [0.259, 0.488, 21.023], [7.974, 5.957, 24.412], [2.723, 5.952, 24.415], [0.059, 7.707, 23.306], [3.868, 7.704, 24.838], [1.499, 9.426, 20.62], [3.872, 4.202, 24.839], [0.947, 6.535, 18.489], [5.308, 7.704, 23.31], [5.396, 9.42, 19.218], [4.197, 5.955, 23.027], [6.072, 2.168, 16.123], [1.426, 7.704, 24.782], [0.063, 4.208, 23.31], [5.543, 4.312, 21.075], [0.617, 8.057, 17.025], [9.119, 0.705, 24.831], [9.446, 9.458, 23.014], [5.965, 2.319, 19.252], [3.867, 0.699, 24.833], [1.477, 2.464, 22.826], [0.659, 3.411, 18.464], [8.568, 5.662, 19.212], [3.135, 2.516, 19.221], [2.685, 6.006, 17.29], [5.313, 4.207, 23.314], [1.668, 6.799, 15.785], [4.544, 0.846, 19.399], [4.64, 1.052, 17.357], [4.199, 2.457, 23.026], [1.472, 9.455, 22.824], [9.122, 4.205, 24.833], [5.308, 0.705, 23.308], [0.357, 4.458, 21.118], [9.444, 0.431, 19.454], [1.43, 4.207, 24.788], [9.317, 7.762, 17.089], [9.447, 5.957, 23.023], [6.748, 0.311, 15.861], [8.517, 0.618, 13.293], [8.964, 5.463, 13.199], [7.186, 6.173, 14.096], [4.258, 0.772, 11.73], [3.119, 10.08, 17.056], [2.924, 1.247, 14.23], [8.716, 2.346, 19.434], [6.787, 8.151, 14.266], [5.309, 5.54, 13.192], [5.142, 5.922, 11.156], [3.11, 8.089, 17.805], [2.876, 4.004, 17.178], [7.213, 5.91, 16.138], [3.807, 7.349, 10.57], [1.619, 2.026, 11.9], [2.681, 8.865, 13.682], [3.435, 6.265, 14.238], [4.686, 4.042, 19.132], [1.668, 6.119, 20.667], [3.947, 3.584, 13.125], [4.834, 2.356, 14.673], [9.347, 7.634, 19.272], [0.376, 9.275, 18.899]]}, "structure_after_r2SCAN": {"cell_angstrom": [10.5, 10.5, 30.0], "elements": "O O Si O O Si O Si Si O O O Si O O O O O O O O O O Si O O O O O Si Si O Si Si O O O O Si O O O O Si Si O Si Si Si O O Si Si O Si O O O Si O O O Si O Si O O Si O O O Si O O Hf O O O Hf O Hf O O O O O O Hf O O Hf O O O O O Hf O Hf O Hf O Hf O Hf Hf O Hf Hf Hf O Hf O O Hf O O Hf O Hf O Hf O O O O O O O O Hf Hf O Hf O O O O Hf O Hf O O O O O O Lu Ag Lu Ag O O O Lu O O O O Ag Ag Ag Lu Lu Ag O Lu O", "tags": "101110010000011110111100011001100101111000100010100000101101001000011010121221211211122112111121122211222212222121212122112212211112111222211212111111111111111111111111", "positions_angstrom": [[6.728, 6.838, 10.979], [4.267, 9.809, 8.769], [9.173, 1.45, 14.176], [8.071, 2.01, 15.184], [1.841, 0.683, 16.723], [1.011, 0.326, 6.722], [6.202, 9.382, 6.848], [7.385, 0.072, 11.93], [4.406, 6.244, 7.19], [1.91, 1.123, 5.62], [3.037, 5.492, 7.581], [6.726, 3.792, 5.161], [10.164, 8.204, 6.609], [1.216, 6.398, 10.091], [10.17, 2.529, 13.322], [10.4, 0.568, 14.81], [8.404, 3.248, 11.576], [7.624, 4.59, 7.579], [1.978, 8.845, 9.917], [6.008, 10.192, 12.681], [9.807, -0.016, 17.334], [2.7, 0.832, 10.407], [8.337, 10.475, 7.839], [10.288, 6.881, 9.15], [7.386, 8.302, 8.887], [1.69, 3.93, 9.235], [7.983, 9.284, 11.18], [5.408, 3.419, 7.442], [9.9, 5.67, 8.144], [2.083, 7.718, 11.059], [0.395, -0.068, 16.223], [10.489, 1.35, 7.427], [3.357, 1.663, 6.147], [1.638, 4.741, 10.624], [8.288, 2.269, 6.507], [0.372, 4.191, 11.444], [3.036, 4.712, 11.338], [4.556, 5.288, 16.561], [7.774, 7.874, 10.407], [9.252, 4.658, 5.657], [2.946, 2.609, 7.428], [0.332, 9.541, 5.996], [1.126, 8.992, 15.924], [2.288, 4.052, 7.756], [7.985, 3.82, 6.188], [8.599, 2.178, 9.143], [7.631, 2.589, 10.365], [4.647, 9.438, 7.228], [2.736, 10.13, 9.322], [0.233, 6.815, 5.974], [1.908, 10.267, 7.946], [6.268, 4.406, 8.432], [8.918, 1.454, 7.745], [4.84, 5.424, 5.824], [2.117, 1.974, 17.785], [10.433, 8.205, 8.223], [1.178, 7.982, 12.328], [6.483, 3.725, 9.878], [7.622, 9.087, 7.502], [9.235, 7.127, 10.308], [4.16, 0.255, 6.374], [5.475, 5.844, 8.399], [9.647, 3.851, 12.469], [4.175, 7.852, 6.98], [10.364, 5.351, 6.612], [8.543, 8.26, 6.449], [1.026, 4.237, 6.755], [6.042, 4.859, 17.075], [6.024, 3.225, 17.175], [4.233, 2.712, 5.23], [6.912, 1.24, 10.86], [5.255, 3.833, 5.846], [8.027, 6.706, 20.79], [6.708, -0.225, 24.631], [7.183, 1.445, 20.671], [6.711, 3.274, 24.64], [1.457, -0.227, 24.631], [8.2, 8.53, 18.998], [2.752, 8.515, 24.262], [0.311, 6.829, 20.924], [4.377, 6.721, 19.328], [9.478, 1.523, 22.872], [2.937, 7.012, 20.606], [2.846, 9.472, 19.217], [5.964, 5.278, 18.721], [9.15, 6.775, 24.683], [6.756, 5.021, 22.679], [5.999, 9.24, 14.489], [8.174, 3.201, 20.98], [6.753, 8.525, 22.674], [7.119, 4.932, 20.61], [8.07, -0.362, 20.883], [3.366, 4.801, 19.169], [5.566, 6.648, 20.993], [6.757, 1.531, 22.677], [4.147, 8.733, 15.066], [9.679, 3.147, 19.482], [1.505, 5.019, 22.679], [2.755, 1.519, 24.265], [6.709, 6.776, 24.632], [6.932, 8.42, 20.571], [5.526, -0.19, 21.034], [8.004, 8.521, 24.257], [4.225, 8.517, 22.872], [0.091, -0.227, 23.157], [8.005, 1.521, 24.261], [0.292, -0.435, 20.853], [8.005, 5.022, 24.264], [2.754, 5.017, 24.266], [0.09, 6.772, 23.158], [3.898, 6.769, 24.689], [1.522, 8.498, 20.486], [3.903, 3.267, 24.691], [0.925, 5.618, 18.323], [5.339, 6.769, 23.161], [5.416, 8.488, 19.085], [4.227, 5.019, 22.878], [6.348, 1.301, 16.381], [1.456, 6.769, 24.634], [0.094, 3.272, 23.162], [5.61, 3.328, 20.923], [0.634, 7.195, 16.87], [9.149, -0.231, 24.682], [9.476, 8.523, 22.866], [6.058, 1.376, 18.979], [3.897, -0.236, 24.684], [1.507, 1.529, 22.678], [0.712, 2.46, 18.322], [8.581, 4.729, 19.04], [3.227, 1.622, 18.938], [2.628, 5.077, 17.179], [5.344, 3.271, 23.165], [1.686, 5.935, 15.63], [4.596, -0.093, 19.256], [4.761, 0.033, 17.204], [4.23, 1.522, 22.878], [1.503, 8.52, 22.675], [9.153, 3.27, 24.685], [5.339, -0.231, 23.159], [0.379, 3.519, 20.946], [9.482, -0.482, 19.294], [1.46, 3.272, 24.639], [9.337, 6.939, 16.892], [9.477, 5.022, 22.875], [7.111, -0.452, 15.823], [8.51, 0.638, 12.92], [9.112, 5.017, 13.348], [7.322, 5.745, 14.156], [4.125, 0.503, 11.979], [3.162, 9.13, 16.927], [2.987, 0.98, 14.582], [8.732, 1.42, 19.244], [6.953, 7.721, 13.939], [5.399, 5.176, 13.232], [4.951, 5.794, 11.307], [3.096, 7.168, 17.695], [2.825, 3.095, 16.854], [7.188, 5.405, 16.157], [3.629, 7.381, 11.257], [1.348, 1.478, 12.016], [2.568, 8.62, 13.706], [3.517, 5.9, 14.328], [4.771, 3.158, 19.016], [1.67, 5.189, 20.528], [4.671, 3.156, 13.665], [5.174, 1.343, 14.839], [9.376, 6.707, 19.112], [0.417, 8.366, 18.736]]}, "run_times": ["melt and quench of 2 cells with the learned potential PET-MAD, 64 runs (168 atoms): 2,308 to 5,326 s each on 4 vCPUs (AMD EPYC, Intel Xeon).", "r²SCAN relaxation, 125 runs (168 atoms): 147 to 1,434 s each on 16 vCPUs (AMD EPYC, Intel Xeon).", "HSE06 single point, 4 runs (168 atoms): 546 to 1,213 s each on 16 vCPUs (AMD EPYC, Intel Xeon)."]}